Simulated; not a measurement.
{"formula": "Ca3SnSi2O9", "space_group": "P2_1/c", "property": "band gap", "method": {"name": "HSE06, without phonons or spin–orbit coupling, but for the values that name the coupling", "program": "dft"}, "notes": ["HSE06's band edges were sought on its k-mesh, at points where the ground state's bands lie at or near their edges, and where its own levels pointed to a narrower gap. So a place that symmetry doesn't fix is usually taken from those bands, and is only rough.", "The change that spin–orbit coupling makes to the gap is from HSE06 made self-consistent with it.", "Coordinates of k are in the reciprocal axes of the conventional cell."], "structure": {"cell": {"a": 7.339, "b": 10.062, "c": 10.42, "beta": 91.22}, "sites": [["Ca", "4e", 0.1187, 0.1645, 0.0831], ["Ca", "4e", 0.3636, 0.08, 0.3899], ["Ca", "4e", 0.3722, 0.6944, 0.4035], ["Sn", "4e", 0.1193, 0.5591, 0.1174], ["Si", "4e", 0.1678, 0.6247, 0.685], ["Si", "4e", 0.4004, 0.137, 0.8043], ["O", "4e", 0.0846, 0.0025, 0.2596], ["O", "4e", 0.0899, 0.1168, 0.5093], ["O", "4e", 0.103, 0.7312, 0.2379], ["O", "4e", 0.1458, 0.6058, 0.5333], ["O", "4e", 0.3025, 0.5006, 0.2618], ["O", "4e", 0.3393, 0.6097, 0.0173], ["O", "4e", 0.3539, 0.2322, 0.2199], ["O", "4e", 0.3803, 0.169, 0.9542], ["O", "4e", 0.3836, 0.6078, 0.7316]], "relaxed_in": "r²SCAN", "starting_structure": "a calculated one from the Materials Project"}, "values": {"band_gap_eV": 5.48, "gap_type": "indirect", "valence_top_at": "near k = (0.5, 0.22, 0)", "conduction_bottom_at": "Γ", "least_direct_gap_eV": 5.51, "least_direct_gap_at": "Γ", "band_gap_with_spin_orbit_eV": 5.48, "least_direct_gap_with_spin_orbit_eV": 5.51}, "ground_state": {"method": "r²SCAN", "program": "dft", "energy_above_hull_meV_per_atom": 0, "band_gap_eV": 4.39, "band_gap_with_spin_orbit_eV": 4.39, "magnetic_order": "none"}, "notes_on_the_results": {"on_the_method": {"known_error": "In our tests on crystals other than halides to which it gave 4 to 6 eV, HSE06 missed 14 measured band gaps by 0.4 eV on average, nearly always too narrow, and 28 edges of absorption by as much, either way."}}, "run_times": {"this_property": ["HSE06 single point with band energies (60 atoms, 12 k-points, bands at 7 k-points): 2.5 min on 32 vCPUs (Intel Xeon).", "HSE06 single point with band energies (60 atoms, 6 k-points, bands at 1 k-point): 55 s on 16 vCPUs (AMD EPYC).", "HSE06+SOC single point with band energies (60 atoms, 6 k-points, bands at 1 k-point): 3.1 min on 32 vCPUs (AMD EPYC).", "Together these used 3.2 vCPU-hours."]}}